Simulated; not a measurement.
{"formula": "Sr2LaBiO6", "space_group": "R-3", "property": "lattice thermal conductivity", "of": {"temperature_K": 600}, "method": {"name": "the phonons' Boltzmann equation with three-phonon, four-phonon and isotope scattering, and wave-like tunnelling between branches, on forces from r²SCAN", "program": "The DFT code, phono3py 4.13 and FourPhonon 1.3, with our own scripts for the force constants", "known_error": "In our tests near 300 K, some in PBEsol, crystals that were too anharmonic for this method or had imaginary modes came out at 0.3 to 4 times the measured value."}, "notes": ["The crystal is taken as perfectly ordered, and any mixing of its elements on one kind of site, as in a solid solution, would usually lower the conductivity, and greatly if their masses differ widely.", "Wavevectors q are in the reciprocal axes of the conventional cell.", "The vibrations are calculated without spin–orbit coupling, which can shift them with such heavy atoms.", "The remaining notes are on the crystal's structure and ground state.", "The gap in r²SCAN is typically 20 to 30% too narrow, by our tests."], "caution": "Some of these results are doubtful; see the notes after them.", "structure": {"cell": {"a": 6.171, "c": 14.701}, "sites": [["Sr", "6c", 0, 0, 0.2668], ["La", "3a", 0, 0, 0], ["Bi", "3b", 0, 0, 0.5], ["O", "18f", 0.0339, 0.4204, 0.251]], "relaxed_in": "r²SCAN", "starting_structure": "a calculated one from the Open Quantum Materials Database"}, "values": {"conductivity_W_per_m_K": null}, "ground_state": {"method": "r²SCAN", "program": "dft", "energy_above_hull_meV_per_atom": 20, "magnetic_order": "none"}, "notes_on_the_results": {"notes": ["The conductivity isn't settled, since at 600 K the calculated widths of its phonons are on average 18.8% of their frequencies, counting none as over 100%, and we trust this perturbation theory only up to 8%. Without four-phonon scattering, whose calculated rates are unsure once they are so high, the mean width would be 12.3%. The fitted force constants give no imaginary phonon.", "The solution itself came to 1.07 W/(m K), as a mean over directions. That and the figures below may be far off, and count as no values. In our tests, crystals that were too anharmonic mostly came out at 0.4 to 0.9 times their measured conductivities, but CuI at 4 times. The force constants were fitted to the forces in 142 randomly displaced supercells, with Born charges found by perturbation theory with r²SCAN.", "By direction, the solution came to 1.14 W/(m K) in the plane of a and b, and 0.92 along c.", "The heat capacity is 2.45 MJ/(m³ K). In displacements as large as classical thermal motion's, the cubic forces are 23% of the harmonic ones. The strongest bonds set that figure, which says little of a loosely held atom. Over all the modes, most of which carry little heat, the phonons' widths are on average 18.8% of their frequencies, and would be 12.3% without four-phonon scattering. Four-phonon collisions make 29% of the scattering of those that carry the heat.", "Half of the heat is carried by phonons below 51 cm⁻¹, and nine tenths below 311, in a spectrum that reaches 638 and whose widest gap runs from 401 to 446. Half is carried by free paths of over 2.1 nm, in modes that hold 0.85% of the heat capacity. Half is carried by phonons that are faster than 2.5 km/s, and half by those that live longer than 0.84 ps. These medians follow whichever modes still carry the heat, so more scattering can raise them.", "By frequency, in steps of 50 cm⁻¹ from zero, the shares of the heat are 49, 17, 12, 7, 2, 2, 4 and 3%, with 5% above 400. By branch, counted from the lowest at each wavevector, the first 6 carry 11, 27, 22, 1, 2 and 3%, and the other 24 together 33%.", "These are the 8 modes with the largest shares of the heat on this mesh of 1,215 wavevectors, each with its number of equivalent wavevectors, its frequency, speed and lifetime, and their joint share: branch 3 at q = (1/9, 0, 0), ×6, 39 cm⁻¹, 5.5 km/s, 3.7 ps, 6.0%; branch 3 at q = (0, 0, 1/5), ×2, 22 cm⁻¹, 4.8 km/s, 21 ps, 5.5%; branch 2 at q = (1/9, 0, 0), ×6, 21 cm⁻¹, 3.0 km/s, 9.8 ps, 4.8%; branch 2 at q = (1/9, 0, 1/5), ×6, 26 cm⁻¹, 3.0 km/s, 10 ps, 4.1%; branch 3 at q = (0, 1/9, 1/5), ×6, 45 cm⁻¹, 5.1 km/s, 2.7 ps, 3.0%; branch 1 at q = (1/9, 0, 1/5), ×6, 24 cm⁻¹, 2.9 km/s, 5.6 ps, 2.0%; branch 3 at q = (1/9, 0, 1/5), ×6, 40 cm⁻¹, 4.8 km/s, 2.0 ps, 1.9%; branch 2 at q = (0, 1/9, 1/5), ×6, 22 cm⁻¹, 2.6 km/s, 5.6 ps, 1.6%. The modes nearest Γ also stand for the longer waves that the mesh misses, so their shares, and those of the lowest frequencies, depend on the mesh. The four-phonon rates are sampled at random, so the lifetime and share of a mode that is scattered mostly that way can be far off.", "It would be 22% higher without four-phonon scattering, the same with one isotope of each element, and the same by relaxation times, which treat every collision as resisting the flow. Tunnelling between modes gives 55% of it, or 0.59 W/(m K), which is left out of the shares of the heat above. Our own correction for the longest sound waves, which phono3py's mesh samples poorly, gives 6% of the conductivity. In grains of 100 nm, whose walls scatter every phonon, it is 1.02 W/(m K), or 95% as much. That includes 0.59 W/(m K) of tunnelling, which was calculated again with the walls' scattering added to the modes' widths. Of the heat in those grains, tunnelling aside, half is carried below 60 cm⁻¹ and nine tenths below 324, and the lowest three branches carry 56%. With tunnelling, the conductivity within such a grain is 1.10 W/(m K) along a, 1.10 along b and 0.85 along c. Tunnelling isn't calculated again for the mean values without four-phonon scattering and with one isotope of each element, but is held at 0.59 W/(m K).", "By the fitted force constants, the lowest optical mode at Γ is 91 cm⁻¹, moving the atoms mostly along c, with 65% of its kinetic energy on Sr and 25% on O; and the lowest mode of the waves that double the cell, at q = (1/2, 0, 1/2), is 46 cm⁻¹, with 47% of its kinetic energy on Sr, 30% on La and 23% on O. A mode can be low because its atoms are heavy, so these shares needn't show which atom is held most loosely.", "At 600 K its phonons are strongly damped. Heat then also shifts their frequencies, which is left out, and can change the value by a third or more.", "A separate calculation of its harmonic spectrum, by frozen waves, found no imaginary mode at its own wavevectors.", "The remaining notes are on the crystal's structure and ground state.", "The crystal lies 20 meV per atom above another structure of this formula, one from the Materials Project in space group P2_1/c."]}, "run_times": {"this_property": ["Drawing of randomly displaced supercells: 1 s on 4 vCPUs (AMD EPYC).", "r²SCAN single point, 124 runs: from 9 s (40 atoms, 4 k-points) to 30 s (50 atoms, 4 k-points) on 4 vCPUs, summing to 35 min.", "r²SCAN single point, 22 runs (50 atoms): from 9 s (9 k-points) to 13 s (2×2×2 k-mesh) on 16 vCPUs, summing to 3.8 min.", "r²SCAN DFPT permittivity and Born charges with their ground state (10 atoms, 4×4×4 k-mesh, further k-points of its own for the field's response): 13 s on 16 vCPUs (AMD EPYC).", "phono3py and FourPhonon, phonon Boltzmann transport with three-phonon scattering and randomly sampled four-phonon processes, after a fit of force constants to given forces (10 atoms, 1,215 three-phonon q-points): 5.4 min on 16 vCPUs (AMD EPYC).", "Together these used 4.8 vCPU-hours."]}}